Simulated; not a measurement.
{"formula": "Pd8P2S", "space_group": "C2/m", "property": "orbital make-up of the electronic states", "method": {"name": "r²SCAN, with Löwdin's projections of the states", "program": "our DFT code", "known_error": "In our tests on 61 crystals, our DFT code and VASP agreed within 0.05 eV on a centre and 1 point on a share nine times in ten, but another choice of orbitals often changes a share by 10 to 60% of itself, and typically moves a centre by 0.1 eV, or by 0.3 for an early metal's d and 0.7 for a metal's p."}, "notes": ["Our DFT code projects the states on free atoms' orbitals, made orthogonal by Löwdin's method, and our own script averages over energy, so counts and shares are approximate.", "A shell's centre is the mean energy of the middle 80% of its filled states, over all its element's atoms, and its marks are the means around their 10% and 90% points. Its count includes its share of the bonds, so a formally empty shell has one too.", "Energies are from the Fermi level, and states are counted down to −12 eV, or −17 for P 3p and S 3p. A shell may have gaps between its marks, so its centre is a mean and needn't be a level. Weight in a distant band can pull a mark far out, and the centre too.", "Densities of states are of both spins, and are converged to about 5%, except beside narrow peaks and in dips. Those at the Fermi level are averaged over about 0.1 eV, so beside a steep edge they take in its tail.", "The rest of the states lies in shells that aren't named, such as most elements' outer s, or in no orbital, as between the atoms. Most metals' empty p shells aren't projected on, so their neighbours' counts and shares take in part of that weight."], "structure": {"cell": {"a": 15.086, "b": 3.966, "c": 5.792, "beta": 110.58}, "sites": [["Pd", "4i", 0.0889, 0, 0.4566], ["Pd", "4i", 0.1817, 0, 0.9714], ["Pd", "4i", 0.2982, 0, 0.6703], ["Pd", "4i", 0.4573, 0, 0.1961], ["P", "4i", 0.3248, 0, 0.3096], ["S", "2a", 0, 0, 0]], "relaxed_in": "r²SCAN", "starting_structure": "a calculated one from the Alexandria database"}, "values": {"filled_shells": {"Pd 4d": {"electrons_per_atom": 9.2, "centre_eV": -3.16, "lower_mark_eV": -5.6, "upper_mark_eV": -1.3}, "P 3p": {"electrons_per_atom": 3.4, "centre_eV": -5.61, "lower_mark_eV": -7.2, "upper_mark_eV": -1.3}, "S 3p": {"electrons_per_atom": 4.4, "centre_eV": -5.33, "lower_mark_eV": -7.2, "upper_mark_eV": -0.9}}, "states_at_the_fermi_level_per_eV_per_atom": 0.52, "mean_states_per_eV_per_atom_in_ranges_from_the_fermi_level": {"−1.5 to 0 eV": 0.75, "−0.3 to 0 eV": 0.49, "0 to 0.3 eV": 0.36, "0 to 1.5 eV": 0.44}, "shares_at_the_fermi_level_percent": {"Pd 4d": 56, "P 3p": 15, "S 3p": 14, "the rest": 15}, "states_at_the_fermi_level_per_eV_per_atom_of_its_element": {"Pd 4d": 0.4, "P 3p": 0.43, "S 3p": 0.8}}, "ground_state": {"method": "r²SCAN", "program": "our DFT code", "energy_above_hull_meV_per_atom": 97, "magnetic_order": "none"}, "notes_on_the_results": {"notes": ["Within 1.5 eV of the Fermi level the density of states, per eV and atom and averaged over about 0.1 eV, is highest (1.57) at the lower end of that range. Within 1.5 eV of the Fermi level it is lowest (0.28) at +0.30 eV."]}, "run_times": {"this_property": ["Our DFT code, r²SCAN single point with density of states (11 atoms, 567 k-points, 3,468-point k-mesh for the density of states): 43 s on 16 vCPUs (AMD EPYC)."]}}